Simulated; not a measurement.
{"formula": "CsBr", "space_group": "Pm-3m", "property": "dielectric response", "method": {"name": "r²SCAN perturbation theory for the field, and r²SCAN+rVV10 finite displacements for the vibrations, at 0 K", "program": "dft", "known_error": "In our tests against measurements, in r²SCAN, electronic permittivities of main-group and closed-shell compounds were typically 4% too high (65 crystals), and static ones under 20 were 4% off (85, mostly measured at room temperature)."}, "notes": ["The indices and the reflectance, at normal incidence, hold well below the gap and above the vibrations, and the polarisability is by Clausius and Mossotti's relation.", "The listed frequencies are harmonic, at Γ and transverse, with each degenerate set given once. Stability away from Γ wasn't calculated.", "The remaining notes are on the crystal's structure and ground state.", "The gap of a halide in r²SCAN+rVV10 is typically 25 to 35% too narrow, by our tests."], "caution": "The crystal's structure or ground state is in some doubt; see the notes after the results.", "structure": {"cell": {"a": 4.261}, "sites": [["Cs", "1a", 0, 0, 0], ["Br", "1b", 0.5, 0.5, 0.5]], "relaxed_in": "r²SCAN+rVV10", "starting_structure": "a measured one from the Crystallography Open Database"}, "values": {"static_permittivity": 6.43, "electronic_permittivity": 2.95, "ionic_permittivity": 3.49, "refractive_index": 1.72, "principal_refractive_indices": [1.716, 1.716, 1.716], "birefringence": 0.0, "reflectance_below_the_gap": 0.07, "electronic_polarisability_Å3_per_formula_unit": 7.26, "static_permittivity_tensor": [[6.43, 0, 0], [0, 6.43, 0], [0, 0, 6.43]], "electronic_permittivity_tensor": [[2.95, 0, 0], [0, 2.95, 0], [0, 0, 2.95]], "born_charges_e": [{"site": "Cs", "mean": 1.3}, {"site": "Br", "mean": -1.3}], "infrared_active_frequencies_cm-1": [78], "permittivity_that_each_adds": [3.49], "other_optical_frequencies_cm-1": [], "highest_polar_longitudinal_frequency_cm-1": 116}, "measured": ["The measured highest infrared-active phonon that isn't an LO mode is 74 cm⁻¹, at room temperature, by far-infrared transmission, on a film (Fuller, thesis, 1965).", "The measured static permittivity is 6.38, at 4.2 K (quoted by Li, Journal of Physical and Chemical Reference Data, 1976).", "The measured electronic permittivity is 2.83 (quoted by Buongiorno Nardelli et al., arXiv:cond-mat/9408044, 1994).", "The measured refractive index is 1.671, for light of 2,000 nm, at 27 °C, on a single crystal (quoted by Ballard et al., University of Michigan Report 2389-11-S, 1959).", "A measured frequency includes anharmonicity, which a harmonic one leaves out, and a mode that the measurement doesn't see can lie higher.", "A static permittivity can change greatly with temperature where a phonon is soft.", "An index that is measured with visible or near-infrared light lies above its long-wavelength limit, and the more so the nearer the light is to the gap.", "Measured: electronic permittivity 2.78 (CsCl structure, 290 K).", "Measured: electronic permittivity 2.87.", "Measured: highest zone-centre phonon 76.39 cm⁻¹ (measured phonon dispersion).", "Measured: refractive index 1.6971 (at 589 nm, 297 K).", "Measured: refractive index 1.663 (at 10600 nm).", "Measured: refractive index 1.7.", "Measured: static permittivity 6.38 (CsCl structure, 298 K, at 1.6 kHz).", "Measured: static permittivity 6.51 (298 K, at 1 MHz).", "Measured: static permittivity 6.5 (CsCl type, at 970 kHz).", "Measured: zone-centre LO phonon 112 cm⁻¹ (infrared reflectivity oscillator fit)."], "ground_state": {"method": "r²SCAN+rVV10", "program": "dft", "energy_above_hull_meV_per_atom": 0, "magnetic_order": "none"}, "notes_on_the_results": {"notes": ["The ions' part of the static permittivity comes from the vibration at 78 cm⁻¹, whose kinetic energy is 62% Br and 38% Cs.", "The structure's symmetry forbids piezoelectricity.", "The remaining notes are on the crystal's structure and ground state.", "Only estimates put some other structures of this formula higher, so one may still be lower. They rest on stored DFT results in the DFT code's r²SCAN, shifted by a fit to the scale of the DFT code's r²SCAN+rVV10. Only the shift depends on structures that a learned potential relaxed."]}, "run_times": {"this_property": ["r²SCAN+rVV10 finite-difference Γ-point phonons with their ground state (2 atoms, 108 k-points): 10 s on 4 vCPUs (AMD EPYC).", "r²SCAN DFPT permittivity and Born charges with their ground state (2 atoms, 108 k-points, further k-points of its own for the field's response): 9 s on 4 vCPUs (AMD EPYC).", "Together these used 76 vCPU-seconds."]}}